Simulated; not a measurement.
{"series": "The ions of HfH₂₋ₙ(NMe2)ₙ, in the gas", "what_changes": "the number of H ligands that NMe2 replaces, n", "about": "These values are gathered from the members' own records, and the series may have further members that aren't given here. A pair of members is compared in the methods that have both. The methods disagree on it if two put it in opposite orders, each by more than any stated margin, and it's otherwise too close to tell if one is within that margin. Signs are counted likewise. A percentage is null where the mean size is within the margin. Agreement between methods doesn't show that they're right.", "quantities": [{"quantity": "the vertical ionisation energy, in eV", "methods_and_checks": ["Single points in PySCF, in a triple-zeta basis with diffuse functions (quadruple zeta for CCSD(T)), on ωB97X-D3(BJ) structures, with a shared spin–orbit shift and, unless the value is vertical, zero-point energy. A member may never have been made. The check that follows covers only the members that are marked as within it. On 24 measured vertical ionisation energies of transition metals' compounds (d⁰ and d¹⁰ halides and oxides, metallocenes and two carbonyls), ωB97M-V is off by a mean of 0.22 eV (2.3%), which passes the limit of 5% that was set beforehand, as do its trends."], "members": [{"member": "HfH2", "note": "In ωB97M-V, HfH2 is a mixture of spins (⟨S²⟩ is 0.32, against 0.00 for a pure singlet), and no energy is corrected for that.", "ωB97M-V": 7.31, "PBE0-D3(BJ)": 7.28, "r²SCAN-D4": 7.36, "B2GP-PLYP-D3(BJ)": 7.21, "CCSD(T)": 7.3}, {"member": "HfH(NMe2)", "ωB97M-V": 6.57, "PBE0-D3(BJ)": 6.42, "r²SCAN-D4": 6.46, "B2GP-PLYP-D3(BJ)": 6.43, "CCSD(T)": 6.65}, {"member": "Hf(NMe2)2", "ωB97M-V": 6.07, "PBE0-D3(BJ)": 5.8, "r²SCAN-D4": 5.65, "B2GP-PLYP-D3(BJ)": 5.89, "CCSD(T)": 6.1}], "agreement": {"margin": 0.05, "all methods": {"on_each_member's_sign": {"agree": 3, "disagree": 0}, "on_each_pair's_order": {"agree": 3, "disagree": 0}}, "PBE0-D3(BJ) against ωB97M-V": {"on_each_member's_sign": {"agree": 3, "disagree": 0}, "on_each_pair's_order": {"agree": 3, "disagree": 0}, "mean_difference": -0.15, "mean_absolute_difference_as_percent_of_the_mean_size": 2.3, "mean_absolute_difference_in_changes_between_members_as_percent_of_their_mean_size": 19.4}, "r²SCAN-D4 against ωB97M-V": {"on_each_member's_sign": {"agree": 3, "disagree": 0}, "on_each_pair's_order": {"agree": 3, "disagree": 0}, "mean_absolute_difference_as_percent_of_the_mean_size": 2.9, "mean_absolute_difference_in_changes_between_members_as_percent_of_their_mean_size": 37.9}, "B2GP-PLYP-D3(BJ) against ωB97M-V": {"on_each_member's_sign": {"agree": 3, "disagree": 0}, "on_each_pair's_order": {"agree": 3, "disagree": 0}, "mean_absolute_difference_as_percent_of_the_mean_size": 2.1, "mean_absolute_difference_in_changes_between_members_as_percent_of_their_mean_size": 6.5}, "CCSD(T) against ωB97M-V": {"on_each_member's_sign": {"agree": 3, "disagree": 0}, "on_each_pair's_order": {"agree": 3, "disagree": 0}, "mean_difference": 0.0333, "mean_absolute_difference_as_percent_of_the_mean_size": 0.6, "mean_absolute_difference_in_changes_between_members_as_percent_of_their_mean_size": 7.3}}}, {"quantity": "the adiabatic ionisation energy, in eV", "methods_and_checks": ["Single points in PySCF, in a triple-zeta basis with diffuse functions (quadruple zeta for CCSD(T)), on ωB97X-D3(BJ) structures, with a shared spin–orbit shift and, unless the value is vertical, zero-point energy. A member may never have been made. Each ion has the lowest form that any start reached. Other isomers weren't searched for, and may lie lower. The check that follows covers only the members that are marked as within it. On 23 measured adiabatic ionisation energies of transition metals' compounds (small oxides, carbonyls, Cp compounds and three monofluorides), ωB97M-V is off by a mean of 0.22 eV (2.9%), which passes the limit of 5% that was set beforehand, as do its trends."], "members": [{"member": "HfH2", "note": "In ωB97M-V, HfH2 is a mixture of spins (⟨S²⟩ is 0.32, against 0.00 for a pure singlet), and no energy is corrected for that.", "ωB97M-V": 7.07, "PBE0-D3(BJ)": 7.02, "r²SCAN-D4": 7.07, "B2GP-PLYP-D3(BJ)": 6.96, "CCSD(T)": 7.08}, {"member": "HfH(NMe2)", "ωB97M-V": 6.34, "PBE0-D3(BJ)": 6.17, "r²SCAN-D4": 6.15, "B2GP-PLYP-D3(BJ)": 6.21, "CCSD(T)": 6.46}, {"member": "Hf(NMe2)2", "ωB97M-V": 5.87, "PBE0-D3(BJ)": 5.61, "r²SCAN-D4": 5.44, "B2GP-PLYP-D3(BJ)": 5.72, "CCSD(T)": 5.95}], "agreement": {"margin": 0.05, "all methods": {"on_each_member's_sign": {"agree": 3, "disagree": 0}, "on_each_pair's_order": {"agree": 3, "disagree": 0}}, "PBE0-D3(BJ) against ωB97M-V": {"on_each_member's_sign": {"agree": 3, "disagree": 0}, "on_each_pair's_order": {"agree": 3, "disagree": 0}, "mean_absolute_difference_as_percent_of_the_mean_size": 2.5, "mean_absolute_difference_in_changes_between_members_as_percent_of_their_mean_size": 17.5}, "r²SCAN-D4 against ωB97M-V": {"on_each_member's_sign": {"agree": 3, "disagree": 0}, "on_each_pair's_order": {"agree": 3, "disagree": 0}, "mean_difference": -0.207, "mean_absolute_difference_as_percent_of_the_mean_size": 3.2, "mean_absolute_difference_in_changes_between_members_as_percent_of_their_mean_size": 35.8}, "B2GP-PLYP-D3(BJ) against ωB97M-V": {"on_each_member's_sign": {"agree": 3, "disagree": 0}, "on_each_pair's_order": {"agree": 3, "disagree": 0}, "mean_difference": -0.13, "mean_absolute_difference_as_percent_of_the_mean_size": 2.0, "mean_absolute_difference_in_changes_between_members_as_percent_of_their_mean_size": 3.3}, "CCSD(T) against ωB97M-V": {"on_each_member's_sign": {"agree": 3, "disagree": 0}, "on_each_pair's_order": {"agree": 3, "disagree": 0}, "mean_absolute_difference_as_percent_of_the_mean_size": 1.1, "mean_absolute_difference_in_changes_between_members_as_percent_of_their_mean_size": 9.2}}}, {"quantity": "the adiabatic electron affinity, in eV"}, {"quantity": "the peak of the total cross section for ionisation by electrons, in Å²", "methods_and_checks": ["The binary-encounter-Bethe (BEB) model, on PySCF's Hartree–Fock orbitals with its threshold moved to DFT's ionisation energy, or on G₀W₀'s levels from ωB97X-D3(BJ). Both have core potentials beyond Ne. On 1 measured peak cross section of a transition metal's compound, BEB on Hartree–Fock's levels is off by 0.30 Å² (2.0%), but that is too few to judge."], "members": [{"member": "HfH2", "note": "In ωB97M-V, HfH2 is a mixture of spins (⟨S²⟩ is 0.32, against 0.00 for a pure singlet), and no energy is corrected for that.", "BEB on Hartree–Fock's levels": 7.0, "BEB on G₀W₀'s levels": 7.5}, {"member": "HfH(NMe2)", "BEB on Hartree–Fock's levels": 13.8, "BEB on G₀W₀'s levels": 15.4}, {"member": "Hf(NMe2)2", "BEB on Hartree–Fock's levels": 21.1, "BEB on G₀W₀'s levels": 24.0}], "agreement": {"BEB on G₀W₀'s levels against BEB on Hartree–Fock's levels": {"on_each_member's_sign": {"agree": 3, "disagree": 0}, "on_each_pair's_order": {"agree": 3, "disagree": 0}, "mean_difference": 1.67, "mean_absolute_difference_as_percent_of_the_mean_size": 11.9, "mean_absolute_difference_in_changes_between_members_as_percent_of_their_mean_size": 17.0}}}, {"quantity": "the mean static electronic polarisability, in Å³", "methods_and_checks": ["ωB97M-V without its VV10 term, in PySCF, with all electrons in x2c-TZVPPall and diffuse functions. The polarisability is the electronic part alone, from the dipole in small static fields. The check that follows covers only the members that are marked as within it. On 16 measured polarisabilities (of hydrides, halides, three metallocenes and OsO4), ωB97M-V is off by a mean of 0.31 Å³ (3.6%), which passes the limit of 6% that was set beforehand, as do its trends."], "members": [{"member": "HfH2", "note": "In ωB97M-V, HfH2 is a mixture of spins (⟨S²⟩ is 0.32, against 0.00 for a pure singlet), and no energy is corrected for that.", "ωB97M-V": 10.9}, {"member": "HfH(NMe2)", "ωB97M-V": 16.7}, {"member": "Hf(NMe2)2", "ωB97M-V": 22.2}]}]}